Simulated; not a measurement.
{"formula": "BaMn2P2", "space_group": "I4/mmm", "property": "the elastic constants, and the bulk, shear and Young's moduli", "method": {"name": "small strains, starting from the crystal as relaxed in BLYP", "program": "our DFT code", "run_in": "BLYP", "as_run": ["Our DFT code strained the relaxed crystal, in BLYP."], "in_general": "The cell is strained slightly along each independent direction, its atoms are relaxed, and the elastic constants are read from the stresses, in the ground state's own method and magnetic order. The moduli are Hill's means for a dense polycrystal at 0 K. They say how a perfect crystal gives at first, and nothing of when it yields or breaks. Our DFT code, VASP or ABINIT gives the forces and stresses, and our own scripts fit the constants to them. Outside our DFT code they also relax the atoms, and they correct VASP's stress for its cutoff."}, "notes": ["Our DFT code strained the relaxed crystal, in BLYP."], "structure": {"cell": {"a": 4.037, "c": 13.212}, "sites": [["Ba", "2a", 0, 0, 0], ["Mn", "4d", 0, 0.5, 0.25], ["P", "4e", 0, 0, 0.3497]], "relaxed_in": "BLYP", "starting_structure": "a measured one from the Crystallography Open Database"}, "values": {"bulk_modulus_in_GPa": 48, "shear_modulus_in_GPa": 30, "Young's_modulus_in_GPa": 75}, "notes_on_the_results": {"notes": ["Elastic constants in GPa (atoms relaxed under strains of about 2%, x along a and y in the plane of a and b): C₁₁ = 112, C₁₂ = 13.1, C₁₃ = 26.6, C₃₃ = 81.4, C₄₄ = 21.2, C₆₆ = 35.3.", "A polycrystal, by Hill's mean: bulk modulus 48.5 GPa, shear modulus 30.0 GPa, Young's modulus 74.5 GPa, Poisson's ratio 0.24."]}, "run_times": {"this_calculation": ["Our DFT code, BLYP relaxation in a fixed cell for the elastic constants, 5 runs (5 atoms, 17×17×17 k-mesh, spin-polarised): from 32 s (3 steps) to 3.2 min (4 steps) on 16 vCPUs (AMD EPYC), summing to 9.2 min."]}}